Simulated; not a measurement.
{"formula": "Sr2Bi3V3O14", "space_group": "P-1", "property": "effective masses", "method": {"name": "r²SCAN without spin–orbit coupling or phonons, as the bare bands' conductivity masses, averaged over each edge's carriers at 300 K", "program": "The DFT code and BoltzTraP2 26.3.1"}, "notes": ["A carrier's mass is the harmonic mean over directions.", "The distance to the next band is the least at one k-point, among the states within 0.1 eV of the edge.", "Spin–orbit coupling on its heavy atoms can change the masses markedly.", "Coordinates of k are in the reciprocal axes of the conventional cell.", "The remaining notes are on the crystal's structure and ground state.", "With spin–orbit coupling a gap in r²SCAN is usually too narrow, so it needn't be nearer the real one than the gap without."], "caution": "Some of these results are doubtful; see the notes after them.", "structure": {"cell": {"a": 7.227, "b": 7.112, "c": 14.374, "alpha": 100.13, "beta": 97.17, "gamma": 111.47}, "sites": [["Sr", "2i", 0.2289, 0.1109, 0.4294], ["Sr", "2i", 0.2572, 0.0843, 0.9424], ["Bi", "2i", 0.2059, 0.8451, 0.1691], ["Bi", "2i", 0.294, 0.3665, 0.2034], ["Bi", "2i", 0.2672, 0.6848, 0.6673], ["V", "2i", 0.2258, 0.6267, 0.421], ["V", "2i", 0.2387, 0.1749, 0.6993], ["V", "2i", 0.2736, 0.6115, 0.9263], ["O", "2i", 0.0013, 0.3627, 0.5678], ["O", "2i", 0.0098, 0.1303, 0.7316], ["O", "2i", 0.1194, 0.3742, 0.9401], ["O", "2i", 0.1217, 0.0608, 0.107], ["O", "2i", 0.1613, 0.6798, 0.8352], ["O", "2i", 0.1712, 0.3812, 0.3504], ["O", "2i", 0.1778, 0.0122, 0.5893], ["O", "2i", 0.3412, 0.8096, 0.3652], ["O", "2i", 0.3395, 0.8159, 0.0268], ["O", "2i", 0.4012, 0.1632, 0.2654], ["O", "2i", 0.3858, 0.6715, 0.5333], ["O", "2i", 0.3693, 0.4399, 0.6981], ["O", "2i", 0.3771, 0.1086, 0.7805], ["O", "2i", 0.5043, 0.6114, 0.9088]], "relaxed_in": "r²SCAN", "starting_structure": "a calculated one from the Materials Project"}, "values": {"electron_mass_mₑ": 4.1, "electron_masses_by_direction_mₑ": {"at 10° from a": 2.0, "at 15° from [111]": 7.1, "at 26° from [01−1]": 12}, "electron_density_of_states_mass_mₑ": 5.2, "effective_density_of_conduction_states_at_300_K_per_cm3": 3e+20, "conduction_bottom_at": "zone-boundary point k = (0, 0.5, −0.5)", "distance_to_the_next_conduction_band_eV": 0.0, "hole_mass_mₑ": 5.4, "hole_masses_by_direction_mₑ": {"along b": 2.0, "at 18° from [111]": 25, "at 24° from [10−1]": 48}, "hole_density_of_states_mass_mₑ": 6.6, "effective_density_of_valence_states_at_300_K_per_cm3": 4.2e+20, "valence_top_at": "zone-boundary point k = (0.5, 0, −0.5)", "distance_to_the_next_valence_band_eV": 0.03}, "ground_state": {"method": "r²SCAN", "program": "dft", "energy_above_hull_meV_per_atom": 3, "magnetic_order": "none"}, "notes_on_the_results": {"notes": ["The remaining notes are on the crystal's structure and ground state.", "The ground state's band edges weren't searched for again with spin–orbit coupling, so its gap with that may be too wide.", "Without spin–orbit coupling, a wide gap in r²SCAN of an oxide of Bi is typically within about 10% of the measured edge of absorption."], "on_the_method": {"known_error": "We have no test on bands as narrow as its electrons' and holes', whose masses depend strongly on the functional, and whose real carriers often hop as small polarons."}}, "run_times": {"this_property": ["r²SCAN single point with band energies, 6 runs (44 atoms, 18 k-points): from 13 s (bands at 2 k-points) to 2.5 min (bands at 303 k-points) on 16 vCPUs (AMD EPYC), summing to 7.5 min.", "BoltzTraP2, band interpolation and Boltzmann transport (44 atoms, 12 bands, 333 irreducible k-points): 7 s on 4 vCPUs (AMD EPYC).", "Together these used 2.0 vCPU-hours."]}}